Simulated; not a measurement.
{"formula": "TlMgUCl6", "space_group": "P-31c", "property": "Bader charges", "method": {"name": "r²SCAN+U (U = 1 eV on uranium), with Bader's analysis of the density", "program": "our DFT code", "known_error": "In our tests on over 100 crystals, our DFT code's and VASP's mean charges of an element differed by 0.01 e in the median, and by about 0.3 e at most, in perchlorates, where our DFT code's match a calculation with all the electrons."}, "notes": ["A Bader charge is not an oxidation state: in a salt it's usually smaller, and in an alloy it also counts how the atoms share the space.", "Our own script averages the atoms' charges, and gives any maximum of the density on a bond between two like atoms of a non-metal or metalloid to those atoms.", "The values leave out spin–orbit coupling.", "The remaining notes are on the crystal's structure and ground state.", "The ground state's moments on uranium are the spins alone, without the orbital moments that spin–orbit coupling brings. The real moments on uranium, and their order, may be quite different, or they may vanish.", "In our tests on UO₂, CeO₂ and CeF₃, the gap in r²SCAN+U was about 1 to 3 eV too narrow (against the measured gaps in Chen and Kaltsoyannis, J. Phys. Chem. C 126, 11426, 2022; Lukens et al., Chemical Science, 2023; and Itoh et al., Journal of Luminescence, 2009).", "With spin–orbit coupling a gap in r²SCAN+U is usually too narrow, so it needn't be nearer the real one than the gap without.", "r²SCAN+U can choose the wrong magnetic order, or give one to a crystal that really has none."], "caution": "The crystal's structure or ground state is in some doubt; see the notes after the results.", "values": {"mean_charges_e": {"Tl": 0.81, "Mg": 1.74, "U": 2.14, "Cl": -0.78}, "mean_basin_volumes_Å3": {"Tl": 34.4, "Mg": 5.6, "U": 22.2, "Cl": 35.0}}, "structure": {"cell": {"a": 6.947, "c": 13.617}, "sites": [["Tl", "2b", 0, 0, 0], ["Mg", "2c", "1/3", "2/3", 0.25], ["U", "2d", "2/3", "1/3", 0.25], ["Cl", "12i", 0.0276, 0.3844, 0.1415]], "relaxed_in": "r²SCAN+U (U = 1 eV on uranium)", "starting_structure": "a calculated one from the Alexandria database"}, "ground_state": {"method": "r²SCAN+U", "program": "our DFT code", "energy_above_hull_meV_per_atom": 49, "magnetic_order": "ferromagnetic", "kind_of_order_is_decided_in_this_method": false}, "notes_on_the_results": {"notes": ["The basins leave out 4% of the cell, where the density is under 0.001 electrons per bohr³.", "The remaining notes are on the crystal's structure and ground state.", "The magnetic order is undecided, since the lowest states are too close to rank with confidence."]}, "run_times": {"this_property": ["Our DFT code, r²SCAN+U single point with Bader charges (18 atoms, 75 k-points, spin-polarised): 14 s on 16 vCPUs (AMD EPYC)."]}}